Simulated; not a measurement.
{"formula": "MgTeO4", "space_group": "Cmmm", "property": "relaxed structure and formation energy", "method": {"name": "r²SCAN", "program": "our DFT code", "known_error": "On oxides and halides in our tests, it missed measured formation enthalpies by 0.07 eV per atom and volumes by 1% on average. Its competing phases and elements may have used any of our builds. Put on one zero, their energies agreed within 0.13 meV per atom in nine of ten, but about one magnetic run in fifty ended in another state."}, "notes": ["A learned potential took the relaxation's first steps, and DFT finished it. No distortion of lower symmetry was looked for, except any that an order of spins or orbitals brings, so the crystal may be unstable against one.", "The values with spin–orbit coupling rest on a further run, with no atom moved. All the others leave it out. In our tests on six compounds, our DFT code and VASP differed by 0.01 eV per atom on average in the coupling's effect on the formation energy.", "The hull is built from a list of measured and predicted phases of these elements, in the same method. Most of those were relaxed by a learned potential and then loosely by DFT, which in a few left the potential's cell as it was.", "A label such as O1 counts that element's sites, in the structure's order.", "The formation energy is relative to hcp Mg, trigonal Te and O₂ molecules.", "The gap in r²SCAN is typically 20 to 30% too narrow, by our tests."], "values": {"formation_energy_eV_per_atom": -1.753, "energy_above_hull_meV_per_atom": 21, "cohesive_energy_eV_per_atom": 4.31, "band_gap_eV": 1.65, "gap_is_direct": true, "least_direct_gap_eV": 1.65, "density_g_per_cm3": 5.38, "volume_Å3_per_atom": 11.11, "magnetic_order": "none", "formation_energy_with_spin_orbit_eV_per_atom": -1.742, "band_gap_with_spin_orbit_eV": 1.66, "least_direct_gap_with_spin_orbit_eV": 1.66, "dimensions_of_bonding": 3, "is_polar": false, "nearest_neighbours_Å": {"Te–O": 1.85, "Mg–O": 2.02}, "neighbours": {"Mg": "6 O (4 at 2.02 and 2 at 2.15 Å) [MgO₆ octahedron, angles 81 to 99°]", "Te": "6 O (2 at 1.85 and 4 at 2.00 Å) [TeO₆ octahedron, angles 79 to 101°]", "O1": "1 Te at 1.85 Å and 2 Mg at 2.02 Å", "O2": "2 Te at 2.00 Å and 1 Mg at 2.15 Å"}, "shortest_distances_of_other_pairs_Å": {"Mg–Mg": 3.07}, "lowest_mixture_of_other_formulas": [{"formula": "Mg2TeO5", "space_group": "C2/c", "share_of_atoms": 0.667, "formation_energy_eV_per_atom": -2.116, "structure_is_from": "Alexandria"}, {"formula": "TeO3", "space_group": "R-3c", "share_of_atoms": 0.333, "formation_energy_eV_per_atom": -0.932, "structure_is_from": "the Materials Project"}], "energy_above_that_mixture_meV_per_atom": -32}, "structure": {"cell": {"a": 6.344, "b": 6.847, "c": 3.07}, "sites": [["Mg", "2a", 0, 0, 0], ["Te", "2c", 0.5, 0, 0.5], ["O", "4h", 0.2078, 0, 0.5], ["O", "4i", 0, 0.3139, 0]], "relaxed_in": "r²SCAN", "before_relaxation": {"source": "a calculated one from the Open Quantum Materials Database", "space_group": "Cmmm", "cell": {"a": 6.331, "b": 6.765, "c": 3.094}, "sites": [["Mg", "2a", 0, 0, 0], ["Te", "2c", 0.5, 0, 0.5], ["O", "4h", 0.2049, 0, 0.5], ["O", "4i", 0, 0.3103, 0]]}}, "notes_on_the_results": {"notes": ["Through its 6 O, Mg shares edges with 2 Mg, and corners with 8 Te. Through its 6 O, Te shares edges with 2 Te, and corners with 8 Mg.", "The crystal lies 21 meV per atom above another structure of this formula, one from the Materials Project in space group P2/c. That structure has a formation energy of −1.775 eV per atom and 11.0 Å³ per atom, and is listed with 12 atoms in its primitive cell. On its own mesh of k-points, that structure's gap is 2.5 eV in r²SCAN.", "No moments survive from a start with parallel spins.", "The band gap is direct, at Γ."]}, "run_times": {"relaxation_and_ground_state": ["The learned potential PET-MAD, first guess at the structure, which DFT may not use (6 atoms): 8 s on 4 vCPUs (AMD EPYC).", "Our DFT code, r²SCAN single point, 3 runs (6 atoms): from 5 s (90 k-points) to 6 s (576 k-points) on 4 vCPUs (AMD EPYC), summing to 17 s.", "Our DFT code, r²SCAN relaxation (6 atoms, 128 k-points, 6 steps): 8 s on 4 vCPUs (AMD EPYC).", "Our DFT code, r²SCAN single point with band energies, 2 runs (6 atoms, 128 k-points): 5 s (bands at 4 k-points) and 8 s (bands at 154 k-points) on 4 vCPUs (AMD EPYC).", "Our DFT code, r²SCAN+SOC single point with band energies (6 atoms, 90 k-points, bands at 9 k-points): 7 s on 4 vCPUs (AMD EPYC).", "Together these used 3.5 vCPU-minutes."]}}